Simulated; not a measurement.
{"formula": "Sb2TeSe2", "space_group": "R-3m", "property": "point defect", "of": {"defect": "Se vacancy"}, "method": {"name": "DD-RSH-CAM supercell at one k-point, with the atoms held where r²SCAN+rVV10 left them after a search in PBEsol, and corrected for its size", "program": "VASP 6.6.1, with our DFT code for the band gap and the permittivities, and pydefect 0.10.1 for the correction", "known_error": "Seven anion vacancies' levels were 0.2 eV from measured ones on average."}, "notes": ["Charges from +2 to 0 were calculated, in a supercell of 50 atoms whose images lie 10.9 Å apart. There, at one mean-value k-point, away from Γ, VASP relaxed seven defect structures with PBEsol, and then, with r²SCAN+rVV10, the best at each charge that the defect held. A relaxation stops, often at its first step in the second functional, once it is predicted to gain under 4 meV more in the first or 8 meV in the second, and that gain is counted. One that runs out of steps may have up to 50 meV left. The size correction (after Kumagai and Oba) uses a static permittivity of 21 to over 200 by axis.", "The remaining notes are on the crystal's structure and ground state.", "Without spin–orbit coupling, a narrow gap in r²SCAN+rVV10 of a compound of Sb, Te, Hg or Tl can be too wide as well as too narrow.", "With spin–orbit coupling a gap in r²SCAN+rVV10 is usually too narrow, so it needn't be nearer the real one than the gap without."], "caution": "Some of these results are doubtful; see the notes after them.", "values": {"host_band_gap_eV": 0.61, "stable_charges": [2, 0], "further_charges_may_be_stable": true, "transition_levels": [{"charges": "+2/0", "above_valence_band_eV": 0.47, "below_conduction_band_eV": 0.13}]}, "structure": {"cell": {"a": 4.117, "c": 29.584}, "sites": [["Sb", "6c", 0, 0, 0.403], ["Te", "3a", 0, 0, 0], ["Se", "6c", 0, 0, 0.2131]], "relaxed_in": "r²SCAN+rVV10", "starting_structure": "a calculated one from the Materials Project"}, "ground_state": {"method": "r²SCAN+rVV10", "program": "our DFT code", "energy_above_hull_meV_per_atom": 47, "magnetic_order": "none"}, "notes_on_the_results": {"notes": ["VASP then ran DD-RSH-CAM on two of the defect's structures and on the perfect cell, with the atoms held. Those are the states that were stable in r²SCAN or might become so, and the hybrid hasn't tested any other charge. The valence-band top is the perfect cell's highest level, moved by r²SCAN's step from its k-point to the true top, and the gap of 0.6 eV is DD-RSH-CAM's by our DFT code. These values leave out spin–orbit coupling, which narrows the ground state's gap by 0.16 eV. DD-RSH-CAM's share of exact exchange falls from 100% at short range to 4% at long range, which is the inverse of the crystal's electronic permittivity, and is half way between at 0.4 Å.", "As the Fermi level rises through the gap, the defect's charge goes from +2 to 0. (+2/0) lies 0.47 eV above the valence-band top and 0.13 eV below the conduction-band bottom. It takes more than one electron at once (negative U), and there the charge +1 lies 0.13 eV higher by a hydrogen-like estimate. No negative state was found to be stable in the gap.", "Counting from the valence-band top, the study from r²SCAN+rVV10's energies, in HSE06's gap of 0.7 eV, has (+2/0) at 0.43 eV. That puts (+2/0) 0.30 eV below HSE06's conduction-band bottom.", "At a charge of +2, its 3 nearest Sb (at first 2.81 Å away) move about 0.15 Å outwards. At a charge of 0, its 3 nearest Sb (at first 2.81 Å away) move by up to 0.2 Å outwards and 0.2 Å inwards.", "No run was made at a negative charge, since the search stops where PBEsol shows no level of the defect's own for more electrons, so such a state isn't ruled out.", "The remaining notes are on the crystal's structure and ground state.", "Another structure of this formula, one from the Materials Project in space group R3m, lies 38 meV per atom below the crystal."]}, "run_times": {"this_property": ["Our DFT code, r²SCAN DFPT permittivity and Born charges with their ground state (5 atoms, 338 k-points, 3,136-point k-mesh for the density and further k-points of its own for the field's response): 43 s on 16 vCPUs (AMD EPYC).", "Our DFT code, RPA@r²SCAN dielectric matrix at one q-point with its ground state (5 atoms, 4 k-points, 1,299 empty bands, 150 eV screening cutoff): 12 s on 16 vCPUs (AMD EPYC).", "Our DFT code, DD-RSH-CAM single point (5 atoms, 121 k-points): 39 s on 16 vCPUs (AMD EPYC).", "Our DFT code, DD-RSH-CAM's screened stand-in single point with band energies (5 atoms, 121 k-points, bands at 7 k-points): 1.7 min on 16 vCPUs (AMD EPYC).", "Our DFT code, r²SCAN single point, 2 runs (5 atoms): 4 s (100 k-points) and 5 s (338 k-points) on 4 vCPUs (AMD EPYC).", "Our DFT code, r²SCAN single point with band energies, 4 runs (5 atoms): from 5 s (144 k-points, bands at 4 k-points) to 10 s (200 k-points, bands at 104 k-points) on 4 vCPUs (AMD EPYC), summing to 28 s.", "Our DFT code, HSE06 single point with band energies (5 atoms, 121 k-points, bands at 7 k-points): 2.0 min on 16 vCPUs (AMD EPYC).", "Our DFT code, r²SCAN DFPT Γ-point phonons, permittivity and Born charges with their ground state (5 atoms, 338 k-points, 3,136-point k-mesh for the density and further k-points of its own for the field's response): 78 s on 16 vCPUs (AMD EPYC).", "Our DFT code, r²SCAN DFPT Γ-point phonons with their ground state (5 atoms, 1,058 k-points): 43 s on 16 vCPUs (AMD EPYC).", "pydefect, finite-size charge corrections, 6 runs: 2 to 4 s each on 4 vCPUs, summing to 14 s.", "Its runs, timed or not, include those on the perfect crystal, and the semilocal search for the defect's structures."]}}